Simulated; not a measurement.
{"formula": "TmCuAs2", "space_group": "P4/nmm", "property": "electric field gradients and quadrupole couplings", "method": {"name": "r²SCAN", "program": "our DFT code", "known_error": "In our tests on 74 crystals, 83 quadrupole couplings of various elements lay typically 10% from the measured ones, and within 25% four times in five, though small ones can be far off."}, "notes": ["The gradients are for atoms at rest. Vzz is the tensor's principal value of largest size. A coupling is the size of eQVzz/h, for the isotope's tabulated quadrupole moment Q (Stone, IAEA, INDC(NDS)-0833, 2021). A site's number counts its element's sites in the structure's order.", "In our tests on five metals of lanthanides with 4f in the core, each relaxed in both codes, our DFT code's and VASP's gradients at atoms other than the lanthanide and Pt differed by up to a quarter, and small ones and their asymmetries by more.", "Any hyperfine field from the 4f moments of Tm is left out.", "The remaining notes are on the crystal's structure and ground state.", "Tm is calculated as trivalent, with its 4f electrons held in the core, so their moment and levels are left out. Its PAW file is pslibrary's, regenerated with an added f projector that was set by agreement with VASP."], "caution": "Some of these results are doubtful; see the notes after them.", "values": {"sites": {"Tm": {"Vzz_1e21_V_per_m2": null}, "Cu": {"Vzz_1e21_V_per_m2": 1.0, "asymmetry": 0.0, "Vzz_axis": "along c", "isotope": "63Cu", "quadrupole_coupling_size_MHz": 5.33, "highest_NQR_line_MHz": 2.66}, "As1": {"Vzz_1e21_V_per_m2": -28.8, "asymmetry": 0.0, "isotope": "75As", "quadrupole_coupling_size_MHz": 216, "highest_NQR_line_MHz": 108}, "As2": {"Vzz_1e21_V_per_m2": 2.95, "asymmetry": 0.0, "isotope": "75As", "quadrupole_coupling_size_MHz": 22.2, "highest_NQR_line_MHz": 11.1}}}, "structure": {"origin_choice": 2, "cell": {"a": 3.846, "c": 9.772}, "sites": [["Tm", "2c", 0.25, 0.25, 0.2651], ["Cu", "2a", 0.75, 0.25, 0], ["As", "2b", 0.75, 0.25, 0.5], ["As", "2c", 0.25, 0.25, 0.838]], "relaxed_in": "r²SCAN", "starting_structure": "a measured one from the Crystallography Open Database"}, "ground_state": {"method": "r²SCAN", "program": "our DFT code", "energy_above_hull_meV_per_atom": 0, "magnetic_order_without_4f_moments": "none"}, "notes_on_the_results": {"notes": ["In 10²¹ V/m², Vzz comes out as +3.0 (asymmetry 0.00) at Tm. That isn't given as a value, since the 4f electrons are frozen as a round shell, which leaves out their own gradient.", "By Löwdin's projections, Cu's d orbitals hold 9.75 electrons, and dxy + dx²−y² − (dxz + dyz)/2 − dz² is +0.03, with z along the axis of Vzz. These counts move charge from anions to cations, so they compare only between sites with like neighbours, and to about 0.03 electron. A positive imbalance makes Vzz more positive, but uneven p orbitals, which aren't counted, often outweigh it.", "At As1 and As2, a coarser mesh of k-points may change the gradient by up to a quarter, or by 0.04 × 10²¹ V/m² where it is small."]}, "run_times": {"this_property": ["Our DFT code, r²SCAN single point with electric field gradients (8 atoms, 2,700 k-points): 20 s on 16 vCPUs (AMD EPYC).", "Our DFT code, r²SCAN single point with electric field gradients (8 atoms, 1,296 k-points): 29 s on 4 vCPUs (AMD EPYC).", "Our DFT code, r²SCAN single point (8 atoms, 588 k-points): 21 s on 4 vCPUs (AMD EPYC).", "Together these used 8.7 vCPU-minutes."]}}